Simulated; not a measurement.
{"material": "amorphous Lu₂O₃ on GaN", "family": "amorphous insulators on GaN and silicon carbide", "design": {"channel": "GaN", "host": "Lu", "guest": null, "share": 0.3, "nitrogen": 0}, "what": "one periodic stack of amorphous Lu₂O₃ and GaN(0001), with two interfaces", "formula": "Ga120Lu42H18N120O72", "method": "Quenched from the melt with the learned potential PET-MAD, and partly relaxed in r²SCAN with the channel's inner planes held. The barriers use this stack's line-up, HSE06 edges for the channel, and dielectric-dependent PBE0 edges for the vibrating glass. The channel is two mirrored halves, whose backs are capped with hydrogen and face each other across a gap.", "check_against_measurements": {"summary": "Barriers for holes were compared with 18 photoemission values from three groups, mostly of simple oxides on GaN. A change of insulator within one group's values was 0.63 eV off, against 1.03 eV for predicting no change, but among the metal oxides alone it was hardly better than predicting no change. Barriers for electrons failed the same check (1.6 eV off, no better than no change), and oxynitrides, the interface's own dipole and the other properties are unchecked.", "properties": {"barrier for holes": {"bar": "missed, with an error in a change of 0.63 eV, where 0.5 was allowed and predicting no change gives 1.03", "least_change_taken_as_resolved": "0.65 eV"}}, "failed": {"barrier for electrons": "an error in a change of 1.63 eV, against a bar of 0.50 and 1.60 for predicting no change"}}, "known_limit": "Against 12 measured cases on GaN and SiC, ten of this method's conduction edges were within about 0.8 eV, as often high as low. MgO's was about 3 eV too low, and that of an oxide of Al and Ti 1.5 eV too high. So a change in the barrier for electrons between insulators was no better than predicting none.", "caveats": ["By our own rule, a cell is partly crystallised if its cations' strongest Bragg peak is over half a perfect crystal's. Glassy ones have 0.15 to 0.4 of it, and some lie between.", "The hybrid's gaps of these glasses can miss those of real films by about 2 eV either way. Silica's is 9.9 eV against a measured 8.9 (Afanas'ev and Stesmans, 2000), and MgO's barriers on GaN are 2.3 eV for holes and 0.1 for electrons, against a measured 1.2 and 2.8 (Supardan and colleagues, 2019)."], "quench_ps": 13.8, "partly_crystallised": false, "strongest_bragg_peak_of_the_cations": 0.194, "barriers_ev": {"electrons": 1.607, "holes": 0.733}, "r2scan_gap_at_one_k_point_ev": 2.408, "largest_force_left_ev_angstrom": 0.164, "structure_from_learned_potential": {"lattice_angstrom": [[9.567, 5.524, 0.0], [-9.567, 5.524, 0.0], [0.0, 0.0, 46.597]], "sites_fractional": [["Ga", 0.0018, 0.4983, 0.605], ["Ga", 0.1597, 0.8317, 0.6045], ["Ga", 0.9938, 0.9982, 0.6022], ["Ga", 0.1614, 0.3326, 0.6004], ["Ga", 0.3316, 0.6676, 0.6031], ["Ga", 0.321, 0.1588, 0.6011], ["Ga", 0.4958, 0.4948, 0.5948], ["Ga", 0.6606, 0.8258, 0.6009], ["Ga", 0.4961, 0.0026, 0.6019], ["Ga", 0.6748, 0.3349, 0.6016], ["Ga", 0.8309, 0.664, 0.605], ["Ga", 0.8322, 0.1656, 0.601], ["N", 0.164, 0.6663, 0.5896], ["N", 0.3268, 0.9958, 0.5884], ["N", 0.1605, 0.1653, 0.5873], ["N", 0.3323, 0.5013, 0.588], ["N", 0.4963, 0.8338, 0.5886], ["N", 0.4981, 0.3275, 0.5896], ["N", 0.6649, 0.6608, 0.5879], ["N", 0.8267, 0.9946, 0.588], ["N", 0.6639, 0.1653, 0.5875], ["N", 0.8375, 0.5036, 0.5894], ["N", 0.9942, 0.8304, 0.5893], ["N", 0.9966, 0.3334, 0.5875], ["Ga", 0.1655, 0.6666, 0.5474], ["Ga", 0.332, 0.9982, 0.5465], ["Ga", 0.1654, 0.1661, 0.5459], ["Ga", 0.3316, 0.5007, 0.5454], ["Ga", 0.4992, 0.8335, 0.5466], ["Ga", 0.5001, 0.3306, 0.5458], ["Ga", 0.669, 0.6678, 0.5455], ["Ga", 0.8331, 0.9998, 0.5463], ["Ga", 0.6663, 0.166, 0.5461], ["Ga", 0.8353, 0.5015, 0.5471], ["Ga", 0.9997, 0.8329, 0.5472], ["Ga", 0.999, 0.334, 0.5462], ["N", 0.0, 0.5, 0.5327], ["N", 0.1667, 0.8333, 0.5327], ["N", 0.0, 0.0, 0.5327], ["N", 0.1667, 0.3333, 0.5327], ["N", 0.3333, 0.6667, 0.5327], ["N", 0.3333, 0.1667, 0.5327], ["N", 0.5, 0.5, 0.5327], ["N", 0.6667, 0.8333, 0.5327], ["N", 0.5, 0.0, 0.5327], ["N", 0.6667, 0.3333, 0.5327], ["N", 0.8333, 0.6667, 0.5327], ["N", 0.8333, 0.1667, 0.5327], ["Ga", 0.0, 0.5, 0.4907], ["Ga", 0.1667, 0.8333, 0.4907], ["Ga", 0.0, 0.0, 0.4907], ["Ga", 0.1667, 0.3333, 0.4907], ["Ga", 0.3333, 0.6667, 0.4907], ["Ga", 0.3333, 0.1667, 0.4907], ["Ga", 0.5, 0.5, 0.4907], ["Ga", 0.6667, 0.8333, 0.4907], ["Ga", 0.5, 0.0, 0.4907], ["Ga", 0.6667, 0.3333, 0.4907], ["Ga", 0.8333, 0.6667, 0.4907], ["Ga", 0.8333, 0.1667, 0.4907], ["N", 0.1667, 0.6667, 0.4769], ["N", 0.3333, 1.0, 0.4769], ["N", 0.1667, 0.1667, 0.4769], ["N", 0.3333, 0.5, 0.4769], ["N", 0.5, 0.8333, 0.4769], ["N", 0.5, 0.3333, 0.4769], ["N", 0.6667, 0.6667, 0.4769], ["N", 0.8333, 1.0, 0.4769], ["N", 0.6667, 0.1667, 0.4769], ["N", 0.8333, 0.5, 0.4769], ["N", 0.0, 0.8333, 0.4769], ["N", 1.0, 0.3333, 0.4769], ["Ga", 0.1667, 0.6667, 0.4349], ["Ga", 0.3333, 1.0, 0.4349], ["Ga", 0.1667, 0.1667, 0.4349], ["Ga", 0.3333, 0.5, 0.4349], ["Ga", 0.5, 0.8333, 0.4349], ["Ga", 0.5, 0.3333, 0.4349], ["Ga", 0.6667, 0.6667, 0.4349], ["Ga", 0.8333, 1.0, 0.4349], ["Ga", 0.6667, 0.1667, 0.4349], ["Ga", 0.8333, 0.5, 0.4349], ["Ga", 0.0, 0.8333, 0.4349], ["Ga", 1.0, 0.3333, 0.4349], ["N", 0.0, 0.5, 0.4212], ["N", 0.1667, 0.8333, 0.4212], ["N", 0.0, 0.0, 0.4212], ["N", 0.1667, 0.3333, 0.4212], ["N", 0.3333, 0.6667, 0.4212], ["N", 0.3333, 0.1667, 0.4212], ["N", 0.5, 0.5, 0.4212], ["N", 0.6667, 0.8333, 0.4212], ["N", 0.5, 0.0, 0.4212], ["N", 0.6667, 0.3333, 0.4212], ["N", 0.8333, 0.6667, 0.4212], ["N", 0.8333, 0.1667, 0.4212], ["Ga", 0.0, 0.5, 0.3792], ["Ga", 0.1667, 0.8333, 0.3792], ["Ga", 0.0, 0.0, 0.3792], ["Ga", 0.1667, 0.3333, 0.3792], ["Ga", 0.3333, 0.6667, 0.3792], ["Ga", 0.3333, 0.1667, 0.3792], ["Ga", 0.5, 0.5, 0.3792], ["Ga", 0.6667, 0.8333, 0.3792], ["Ga", 0.5, 0.0, 0.3792], ["Ga", 0.6667, 0.3333, 0.3792], ["Ga", 0.8333, 0.6667, 0.3792], ["Ga", 0.8333, 0.1667, 0.3792], ["N", 0.1667, 0.6667, 0.3655], ["N", 0.3333, 1.0, 0.3655], ["N", 0.1667, 0.1667, 0.3655], ["N", 0.3333, 0.5, 0.3655], ["N", 0.5, 0.8333, 0.3655], ["N", 0.5, 0.3333, 0.3655], ["N", 0.6667, 0.6667, 0.3655], ["N", 0.8333, 1.0, 0.3655], ["N", 0.6667, 0.1667, 0.3655], ["N", 0.8333, 0.5, 0.3655], ["N", 0.0, 0.8333, 0.3655], ["N", 1.0, 0.3333, 0.3655], ["H", 0.3333, 1.0, 0.3436], ["H", 0.1667, 0.1667, 0.3436], ["H", 0.3333, 0.5, 0.3436], ["H", 0.5, 0.8333, 0.3436], ["H", 0.6667, 0.6667, 0.3436], ["H", 0.6667, 0.1667, 0.3436], ["H", 0.8333, 0.5, 0.3436], ["H", 0.0, 0.8333, 0.3436], ["H", 1.0, 0.3333, 0.3436], ["Ga", 1.0, 0.5072, 0.0022], ["Ga", 0.168, 0.8332, 0.0096], ["Ga", 0.0025, 0.0021, 0.0005], ["Ga", 0.1652, 0.3331, 0.9978], ["Ga", 0.3369, 0.6731, 0.9988], ["Ga", 0.3326, 0.1695, 0.9993], ["Ga", 0.5018, 0.5092, 0.9979], ["Ga", 0.6638, 0.8388, 0.9991], ["Ga", 0.5056, 0.0077, 0.9993], ["Ga", 0.6701, 0.3403, 0.0004], ["Ga", 0.8301, 0.6709, 0.0009], ["Ga", 0.8354, 0.1684, 0.999], ["N", 0.1713, 0.6687, 0.0158], ["N", 0.3355, 0.0037, 0.0138], ["N", 0.168, 0.1709, 0.0137], ["N", 0.3316, 0.5022, 0.012], ["N", 0.4985, 0.8387, 0.014], ["N", 0.5, 0.3383, 0.0125], ["N", 0.6647, 0.6725, 0.0141], ["N", 0.8346, 0.0013, 0.0134], ["N", 0.6711, 0.1734, 0.0136], ["N", 0.8331, 0.5059, 0.0148], ["N", 0.0007, 0.835, 0.0148], ["N", 0.0009, 0.3374, 0.013], ["Ga", 0.1679, 0.6648, 0.0575], ["Ga", 0.3365, 0.0031, 0.0566], ["Ga", 0.1672, 0.168, 0.0555], ["Ga", 0.3332, 0.4998, 0.0546], ["Ga", 0.4998, 0.8337, 0.0555], ["Ga", 0.5003, 0.3349, 0.055], ["Ga", 0.6653, 0.6672, 0.0556], ["Ga", 0.8328, 0.9999, 0.0554], ["Ga", 0.668, 0.1678, 0.0555], ["Ga", 0.8328, 0.5004, 0.0563], ["Ga", 0.9978, 0.8334, 0.0571], ["Ga", 0.0003, 0.3329, 0.0552], ["N", 0.0, 0.5, 0.0695], ["N", 0.1667, 0.8333, 0.0695], ["N", 0.0, 0.0, 0.0695], ["N", 0.1667, 0.3333, 0.0695], ["N", 0.3333, 0.6667, 0.0695], ["N", 0.3333, 0.1667, 0.0695], ["N", 0.5, 0.5, 0.0695], ["N", 0.6667, 0.8333, 0.0695], ["N", 0.5, 0.0, 0.0695], ["N", 0.6667, 0.3333, 0.0695], ["N", 0.8333, 0.6667, 0.0695], ["N", 0.8333, 0.1667, 0.0695], ["Ga", 0.0, 0.5, 0.1115], ["Ga", 0.1667, 0.8333, 0.1115], ["Ga", 0.0, 0.0, 0.1115], ["Ga", 0.1667, 0.3333, 0.1115], ["Ga", 0.3333, 0.6667, 0.1115], ["Ga", 0.3333, 0.1667, 0.1115], ["Ga", 0.5, 0.5, 0.1115], ["Ga", 0.6667, 0.8333, 0.1115], ["Ga", 0.5, 0.0, 0.1115], ["Ga", 0.6667, 0.3333, 0.1115], ["Ga", 0.8333, 0.6667, 0.1115], ["Ga", 0.8333, 0.1667, 0.1115], ["N", 0.1667, 0.6667, 0.1252], ["N", 0.3333, 1.0, 0.1252], ["N", 0.1667, 0.1667, 0.1252], ["N", 0.3333, 0.5, 0.1252], ["N", 0.5, 0.8333, 0.1252], ["N", 0.5, 0.3333, 0.1252], ["N", 0.6667, 0.6667, 0.1252], ["N", 0.8333, 1.0, 0.1252], ["N", 0.6667, 0.1667, 0.1252], ["N", 0.8333, 0.5, 0.1252], ["N", 0.0, 0.8333, 0.1252], ["N", 1.0, 0.3333, 0.1252], ["Ga", 0.1667, 0.6667, 0.1672], ["Ga", 0.3333, 1.0, 0.1672], ["Ga", 0.1667, 0.1667, 0.1672], ["Ga", 0.3333, 0.5, 0.1672], ["Ga", 0.5, 0.8333, 0.1672], ["Ga", 0.5, 0.3333, 0.1672], ["Ga", 0.6667, 0.6667, 0.1672], ["Ga", 0.8333, 1.0, 0.1672], ["Ga", 0.6667, 0.1667, 0.1672], ["Ga", 0.8333, 0.5, 0.1672], ["Ga", 0.0, 0.8333, 0.1672], ["Ga", 1.0, 0.3333, 0.1672], ["N", 0.0, 0.5, 0.1809], ["N", 0.1667, 0.8333, 0.1809], ["N", 0.0, 0.0, 0.1809], ["N", 0.1667, 0.3333, 0.1809], ["N", 0.3333, 0.6667, 0.1809], ["N", 0.3333, 0.1667, 0.1809], ["N", 0.5, 0.5, 0.1809], ["N", 0.6667, 0.8333, 0.1809], ["N", 0.5, 0.0, 0.1809], ["N", 0.6667, 0.3333, 0.1809], ["N", 0.8333, 0.6667, 0.1809], ["N", 0.8333, 0.1667, 0.1809], ["Ga", 0.0, 0.5, 0.2229], ["Ga", 0.1667, 0.8333, 0.2229], ["Ga", 0.0, 0.0, 0.2229], ["Ga", 0.1667, 0.3333, 0.2229], ["Ga", 0.3333, 0.6667, 0.2229], ["Ga", 0.3333, 0.1667, 0.2229], ["Ga", 0.5, 0.5, 0.2229], ["Ga", 0.6667, 0.8333, 0.2229], ["Ga", 0.5, 0.0, 0.2229], ["Ga", 0.6667, 0.3333, 0.2229], ["Ga", 0.8333, 0.6667, 0.2229], ["Ga", 0.8333, 0.1667, 0.2229], ["N", 0.1667, 0.6667, 0.2367], ["N", 0.3333, 1.0, 0.2367], ["N", 0.1667, 0.1667, 0.2367], ["N", 0.3333, 0.5, 0.2367], ["N", 0.5, 0.8333, 0.2367], ["N", 0.5, 0.3333, 0.2367], ["N", 0.6667, 0.6667, 0.2367], ["N", 0.8333, 1.0, 0.2367], ["N", 0.6667, 0.1667, 0.2367], ["N", 0.8333, 0.5, 0.2367], ["N", 0.0, 0.8333, 0.2367], ["N", 1.0, 0.3333, 0.2367], ["H", 0.3333, 1.0, 0.2586], ["H", 0.1667, 0.1667, 0.2586], ["H", 0.3333, 0.5, 0.2586], ["H", 0.5, 0.8333, 0.2586], ["H", 0.6667, 0.6667, 0.2586], ["H", 0.6667, 0.1667, 0.2586], ["H", 0.8333, 0.5, 0.2586], ["H", 0.0, 0.8333, 0.2586], ["H", 1.0, 0.3333, 0.2586], ["O", 0.1867, 0.9146, 0.8578], ["Lu", 0.9517, 0.5132, 0.8205], ["Lu", 0.1803, 0.4933, 0.6703], ["O", 0.3366, 0.155, 0.9601], ["Lu", 0.8463, 0.328, 0.751], ["O", 0.0205, 0.7743, 0.7122], ["O", 0.8279, 0.6876, 0.9622], ["O", 0.6934, 0.339, 0.6411], ["O", 0.841, 0.8288, 0.8577], ["O", 0.1043, 0.118, 0.8375], ["O", 0.5233, 0.0291, 0.9605], ["O", 0.2134, 0.6596, 0.6979], ["O", 0.4978, 0.8729, 0.6899], ["O", 0.6827, 0.3606, 0.9603], ["O", 0.3034, 0.1496, 0.6405], ["O", 0.1318, 0.6849, 0.8027], ["Lu", 0.4807, 0.8593, 0.9333], ["O", 0.9349, 0.4248, 0.7077], ["Lu", 0.1475, 0.5024, 0.941], ["O", 0.1257, 0.2407, 0.7919], ["Lu", 0.9669, 0.2098, 0.8308], ["O", 0.2906, 0.2088, 0.7431], ["O", 0.7941, 0.8211, 0.6938], ["Lu", 0.0392, 0.9877, 0.8732], ["Lu", 0.8488, 0.0169, 0.721], ["Lu", 0.257, 0.5721, 0.7982], ["O", 0.1434, 0.3236, 0.9575], ["Lu", 0.8129, 0.7133, 0.7334], ["Lu", 0.4999, 0.3376, 0.9397], ["O", 0.6318, 0.7912, 0.6397], ["O", 0.6858, 0.6814, 0.7716], ["Lu", 0.3752, 0.0894, 0.8849], ["O", 0.445, 0.7743, 0.787], ["O", 0.4294, 0.2231, 0.8491], ["Lu", 0.683, 0.7101, 0.9346], ["O", 0.2267, 0.3587, 0.6996], ["Lu", 0.1602, 0.1851, 0.6636], ["O", 0.8542, 0.9228, 0.9128], ["Lu", 0.8384, 0.3211, 0.6683], ["O", 0.3443, 0.5013, 0.7635], ["Lu", 0.155, 0.326, 0.7485], ["O", 0.0205, 0.7566, 0.9132], ["O", 0.0226, 0.5596, 0.9645], ["Lu", 0.8018, 0.6293, 0.869], ["Lu", 0.417, 0.1329, 0.7687], ["O", 0.1915, 0.548, 0.8959], ["Lu", 0.4273, 0.3722, 0.7124], ["O", 0.4993, 0.3242, 0.7933], ["Lu", 0.1512, 0.9833, 0.733], ["O", 0.1486, 0.8329, 0.6443], ["O", 0.9664, 0.5765, 0.866], ["Lu", 0.3741, 0.6174, 0.8683], ["O", 0.6495, 0.9183, 0.7433], ["O", 0.9029, 0.3816, 0.9197], ["O", 0.4933, 0.0546, 0.8083], ["O", 0.0297, 0.0015, 0.9617], ["Lu", 0.3167, 0.2909, 0.8206], ["O", 0.788, 0.3643, 0.7934], ["O", 0.3214, 0.6784, 0.9592], ["O", 0.5461, 0.2321, 0.9085], ["Lu", 0.1667, 0.7425, 0.8836], ["Lu", 0.9795, 0.1229, 0.935], ["O", 0.5491, 0.7384, 0.897], ["Lu", 0.015, 0.0183, 0.7941], ["O", 0.209, 0.0053, 0.7893], ["O", 0.3285, 0.7612, 0.8512], ["O", 0.3199, 0.6622, 0.6426], ["O", 0.8131, 0.6698, 0.6447], ["Lu", 0.8711, 0.5587, 0.9355], ["O", 0.0076, 0.4779, 0.6444], ["Lu", 0.5429, 0.0353, 0.7191], ["O", 0.8231, 0.1604, 0.64], ["Lu", 0.4993, 0.2358, 0.6598], ["O", 0.3361, 0.9641, 0.7366], ["O", 0.1985, 0.0883, 0.9059], ["O", 0.514, 0.521, 0.9582], ["O", 0.4862, 0.4197, 0.6675], ["Lu", 0.0632, 0.6147, 0.7294], ["Lu", 0.171, 0.9514, 0.9391], ["Lu", 0.6586, 0.975, 0.6598], ["O", 0.3147, 0.8997, 0.9133], ["O", 0.8215, 0.033, 0.8073], ["Lu", 0.9816, 0.8442, 0.669], ["O", 0.6372, 0.0244, 0.9051], ["Lu", 0.3127, 0.8179, 0.6671], ["O", 0.7515, 0.1202, 0.6954], ["Lu", 0.6216, 0.2624, 0.8282], ["O", 0.8069, 0.275, 0.8476], ["O", 0.167, 0.3444, 0.6392], ["Lu", 0.7335, 0.9378, 0.8811], ["Lu", 0.6364, 0.6449, 0.669], ["O", 0.8398, 0.5474, 0.7504], ["O", 0.9323, 0.1933, 0.7465], ["O", 0.6989, 0.5486, 0.9086], ["Lu", 0.627, 0.9848, 0.7861], ["O", 0.6319, 0.8338, 0.9605], ["O", 0.9472, 0.926, 0.7521], ["Lu", 0.2776, 0.883, 0.8185], ["O", 0.952, 0.1616, 0.8794], ["O", 0.6272, 0.1515, 0.7576], ["Lu", 0.6935, 0.1931, 0.9336], ["O", 0.4951, 0.0133, 0.6422], ["Lu", 0.9705, 0.3821, 0.8786], ["Lu", 0.5206, 0.6915, 0.7522], ["O", 0.9962, 0.008, 0.6413], ["O", 0.3618, 0.494, 0.8327], ["O", 0.5094, 0.2174, 0.7034], ["O", 0.0808, 0.4764, 0.7621], ["O", 0.7422, 0.5143, 0.8306], ["O", 0.0702, 0.0421, 0.6979], ["Lu", 0.6935, 0.5065, 0.7864], ["O", 0.8401, 0.1562, 0.9596], ["O", 0.5843, 0.5866, 0.7168], ["O", 0.0832, 0.4336, 0.8328]]}, "structure_after_r2scan": {"lattice_angstrom": [[9.567, 5.524, 0.0], [-9.567, 5.524, 0.0], [0.0, 0.0, 46.597]], "sites_fractional": [["Ga", 0.0028, 0.497, 0.6051], ["Ga", 0.1626, 0.8307, 0.6046], ["Ga", 0.9956, 0.9978, 0.6025], ["Ga", 0.162, 0.3315, 0.601], ["Ga", 0.3317, 0.6652, 0.6035], ["Ga", 0.3228, 0.1579, 0.6009], ["Ga", 0.4967, 0.4938, 0.5958], ["Ga", 0.6616, 0.8238, 0.6007], ["Ga", 0.4981, 0.0014, 0.6019], ["Ga", 0.6762, 0.3344, 0.6012], ["Ga", 0.8329, 0.6632, 0.6047], ["Ga", 0.8337, 0.1655, 0.6008], ["N", 0.1652, 0.6651, 0.5896], ["N", 0.3289, 0.995, 0.5883], ["N", 0.1621, 0.165, 0.5874], ["N", 0.3328, 0.4996, 0.5882], ["N", 0.497, 0.8319, 0.5886], ["N", 0.4994, 0.327, 0.5893], ["N", 0.6661, 0.6592, 0.5878], ["N", 0.8281, 0.9938, 0.588], ["N", 0.6652, 0.1647, 0.5873], ["N", 0.8391, 0.5027, 0.5891], ["N", 0.9967, 0.8303, 0.5893], ["N", 0.9983, 0.3329, 0.5874], ["Ga", 0.1657, 0.6665, 0.5476], ["Ga", 0.3322, 0.998, 0.5466], ["Ga", 0.1654, 0.1662, 0.5462], ["Ga", 0.3318, 0.5006, 0.5458], ["Ga", 0.499, 0.8333, 0.5468], ["Ga", 0.5001, 0.3309, 0.546], ["Ga", 0.6688, 0.6672, 0.5457], ["Ga", 0.8333, 0.9997, 0.5465], ["Ga", 0.6664, 0.1659, 0.5461], ["Ga", 0.8357, 0.5016, 0.5472], ["Ga", 0.0, 0.8329, 0.5474], ["Ga", 0.9994, 0.3341, 0.5463], ["N", 0.0, 0.5, 0.5327], ["N", 0.1667, 0.8333, 0.5327], ["N", 0.0, 0.0, 0.5327], ["N", 0.1667, 0.3333, 0.5327], ["N", 0.3333, 0.6667, 0.5327], ["N", 0.3333, 0.1667, 0.5327], ["N", 0.5, 0.5, 0.5327], ["N", 0.6667, 0.8333, 0.5327], ["N", 0.5, 0.0, 0.5327], ["N", 0.6667, 0.3333, 0.5327], ["N", 0.8333, 0.6667, 0.5327], ["N", 0.8333, 0.1667, 0.5327], ["Ga", 0.0, 0.5, 0.4907], ["Ga", 0.1667, 0.8333, 0.4907], ["Ga", 0.0, 0.0, 0.4907], ["Ga", 0.1667, 0.3333, 0.4907], ["Ga", 0.3333, 0.6667, 0.4907], ["Ga", 0.3333, 0.1667, 0.4907], ["Ga", 0.5, 0.5, 0.4907], ["Ga", 0.6667, 0.8333, 0.4907], ["Ga", 0.5, 0.0, 0.4907], ["Ga", 0.6667, 0.3333, 0.4907], ["Ga", 0.8333, 0.6667, 0.4907], ["Ga", 0.8333, 0.1667, 0.4907], ["N", 0.1667, 0.6667, 0.4769], ["N", 0.3333, 1.0, 0.4769], ["N", 0.1667, 0.1667, 0.4769], ["N", 0.3333, 0.5, 0.4769], ["N", 0.5, 0.8333, 0.4769], ["N", 0.5, 0.3333, 0.4769], ["N", 0.6667, 0.6667, 0.4769], ["N", 0.8333, 1.0, 0.4769], ["N", 0.6667, 0.1667, 0.4769], ["N", 0.8333, 0.5, 0.4769], ["N", 0.0, 0.8333, 0.4769], ["N", 1.0, 0.3333, 0.4769], ["Ga", 0.1667, 0.6667, 0.4349], ["Ga", 0.3333, 1.0, 0.4349], ["Ga", 0.1667, 0.1667, 0.4349], ["Ga", 0.3333, 0.5, 0.4349], ["Ga", 0.5, 0.8333, 0.4349], ["Ga", 0.5, 0.3333, 0.4349], ["Ga", 0.6667, 0.6667, 0.4349], ["Ga", 0.8333, 1.0, 0.4349], ["Ga", 0.6667, 0.1667, 0.4349], ["Ga", 0.8333, 0.5, 0.4349], ["Ga", 0.0, 0.8333, 0.4349], ["Ga", 1.0, 0.3333, 0.4349], ["N", 0.0, 0.5, 0.4212], ["N", 0.1667, 0.8333, 0.4212], ["N", 0.0, 0.0, 0.4212], ["N", 0.1667, 0.3333, 0.4212], ["N", 0.3333, 0.6667, 0.4212], ["N", 0.3333, 0.1667, 0.4212], ["N", 0.5, 0.5, 0.4212], ["N", 0.6667, 0.8333, 0.4212], ["N", 0.5, 0.0, 0.4212], ["N", 0.6667, 0.3333, 0.4212], ["N", 0.8333, 0.6667, 0.4212], ["N", 0.8333, 0.1667, 0.4212], ["Ga", 0.0, 0.5, 0.3792], ["Ga", 0.1667, 0.8333, 0.3792], ["Ga", 0.0, 0.0, 0.3792], ["Ga", 0.1667, 0.3333, 0.3792], ["Ga", 0.3333, 0.6667, 0.3792], ["Ga", 0.3333, 0.1667, 0.3792], ["Ga", 0.5, 0.5, 0.3792], ["Ga", 0.6667, 0.8333, 0.3792], ["Ga", 0.5, 0.0, 0.3792], ["Ga", 0.6667, 0.3333, 0.3792], ["Ga", 0.8333, 0.6667, 0.3792], ["Ga", 0.8333, 0.1667, 0.3792], ["N", 0.1667, 0.6667, 0.3655], ["N", 0.3333, 1.0, 0.3655], ["N", 0.1667, 0.1667, 0.3655], ["N", 0.3333, 0.5, 0.3655], ["N", 0.5, 0.8333, 0.3655], ["N", 0.5, 0.3333, 0.3655], ["N", 0.6667, 0.6667, 0.3655], ["N", 0.8333, 1.0, 0.3655], ["N", 0.6667, 0.1667, 0.3655], ["N", 0.8333, 0.5, 0.3655], ["N", 0.0, 0.8333, 0.3655], ["N", 1.0, 0.3333, 0.3655], ["H", 0.3333, 1.0, 0.3436], ["H", 0.1667, 0.1667, 0.3436], ["H", 0.3333, 0.5, 0.3436], ["H", 0.5, 0.8333, 0.3436], ["H", 0.6667, 0.6667, 0.3436], ["H", 0.6667, 0.1667, 0.3436], ["H", 0.8333, 0.5, 0.3436], ["H", 0.0, 0.8333, 0.3436], ["H", 1.0, 0.3333, 0.3436], ["Ga", 0.0007, 0.5054, 0.0025], ["Ga", 0.1684, 0.8315, 0.0096], ["Ga", 0.0044, 0.0012, 1.0], ["Ga", 0.1665, 0.3319, 0.9978], ["Ga", 0.3378, 0.672, 0.9987], ["Ga", 0.3345, 0.1691, 0.9991], ["Ga", 0.5029, 0.5077, 0.9976], ["Ga", 0.6646, 0.8366, 0.9989], ["Ga", 0.5069, 0.0061, 0.9989], ["Ga", 0.6713, 0.3389, 0.0002], ["Ga", 0.831, 0.6693, 0.0008], ["Ga", 0.8366, 0.1665, 0.9989], ["N", 0.1724, 0.6676, 0.0159], ["N", 0.3365, 0.0024, 0.0136], ["N", 0.1695, 0.1699, 0.0136], ["N", 0.333, 0.5014, 0.012], ["N", 0.4998, 0.8376, 0.0139], ["N", 0.5017, 0.3376, 0.0127], ["N", 0.6656, 0.6709, 0.014], ["N", 0.8361, 0.9997, 0.0132], ["N", 0.6723, 0.1721, 0.0135], ["N", 0.834, 0.5046, 0.0149], ["N", 0.0015, 0.8341, 0.0147], ["N", 0.0019, 0.3359, 0.0132], ["Ga", 0.1681, 0.6647, 0.0573], ["Ga", 0.3368, 0.0031, 0.0563], ["Ga", 0.1673, 0.168, 0.0553], ["Ga", 0.3333, 0.4997, 0.0544], ["Ga", 0.5, 0.8337, 0.0553], ["Ga", 0.5006, 0.335, 0.0548], ["Ga", 0.6654, 0.667, 0.0553], ["Ga", 0.8329, 0.9996, 0.0551], ["Ga", 0.6681, 0.1677, 0.0552], ["Ga", 0.8327, 0.5002, 0.0561], ["Ga", 0.9976, 0.8335, 0.0568], ["Ga", 0.0003, 0.3326, 0.0551], ["N", 0.0, 0.5, 0.0695], ["N", 0.1667, 0.8333, 0.0695], ["N", 0.0, 0.0, 0.0695], ["N", 0.1667, 0.3333, 0.0695], ["N", 0.3333, 0.6667, 0.0695], ["N", 0.3333, 0.1667, 0.0695], ["N", 0.5, 0.5, 0.0695], ["N", 0.6667, 0.8333, 0.0695], ["N", 0.5, 0.0, 0.0695], ["N", 0.6667, 0.3333, 0.0695], ["N", 0.8333, 0.6667, 0.0695], ["N", 0.8333, 0.1667, 0.0695], ["Ga", 0.0, 0.5, 0.1115], ["Ga", 0.1667, 0.8333, 0.1115], ["Ga", 0.0, 0.0, 0.1115], ["Ga", 0.1667, 0.3333, 0.1115], ["Ga", 0.3333, 0.6667, 0.1115], ["Ga", 0.3333, 0.1667, 0.1115], ["Ga", 0.5, 0.5, 0.1115], ["Ga", 0.6667, 0.8333, 0.1115], ["Ga", 0.5, 0.0, 0.1115], ["Ga", 0.6667, 0.3333, 0.1115], ["Ga", 0.8333, 0.6667, 0.1115], ["Ga", 0.8333, 0.1667, 0.1115], ["N", 0.1667, 0.6667, 0.1252], ["N", 0.3333, 1.0, 0.1252], ["N", 0.1667, 0.1667, 0.1252], ["N", 0.3333, 0.5, 0.1252], ["N", 0.5, 0.8333, 0.1252], ["N", 0.5, 0.3333, 0.1252], ["N", 0.6667, 0.6667, 0.1252], ["N", 0.8333, 1.0, 0.1252], ["N", 0.6667, 0.1667, 0.1252], ["N", 0.8333, 0.5, 0.1252], ["N", 0.0, 0.8333, 0.1252], ["N", 1.0, 0.3333, 0.1252], ["Ga", 0.1667, 0.6667, 0.1672], ["Ga", 0.3333, 1.0, 0.1672], ["Ga", 0.1667, 0.1667, 0.1672], ["Ga", 0.3333, 0.5, 0.1672], ["Ga", 0.5, 0.8333, 0.1672], ["Ga", 0.5, 0.3333, 0.1672], ["Ga", 0.6667, 0.6667, 0.1672], ["Ga", 0.8333, 1.0, 0.1672], ["Ga", 0.6667, 0.1667, 0.1672], ["Ga", 0.8333, 0.5, 0.1672], ["Ga", 0.0, 0.8333, 0.1672], ["Ga", 1.0, 0.3333, 0.1672], ["N", 0.0, 0.5, 0.1809], ["N", 0.1667, 0.8333, 0.1809], ["N", 0.0, 0.0, 0.1809], ["N", 0.1667, 0.3333, 0.1809], ["N", 0.3333, 0.6667, 0.1809], ["N", 0.3333, 0.1667, 0.1809], ["N", 0.5, 0.5, 0.1809], ["N", 0.6667, 0.8333, 0.1809], ["N", 0.5, 0.0, 0.1809], ["N", 0.6667, 0.3333, 0.1809], ["N", 0.8333, 0.6667, 0.1809], ["N", 0.8333, 0.1667, 0.1809], ["Ga", 0.0, 0.5, 0.2229], ["Ga", 0.1667, 0.8333, 0.2229], ["Ga", 0.0, 0.0, 0.2229], ["Ga", 0.1667, 0.3333, 0.2229], ["Ga", 0.3333, 0.6667, 0.2229], ["Ga", 0.3333, 0.1667, 0.2229], ["Ga", 0.5, 0.5, 0.2229], ["Ga", 0.6667, 0.8333, 0.2229], ["Ga", 0.5, 0.0, 0.2229], ["Ga", 0.6667, 0.3333, 0.2229], ["Ga", 0.8333, 0.6667, 0.2229], ["Ga", 0.8333, 0.1667, 0.2229], ["N", 0.1667, 0.6667, 0.2367], ["N", 0.3333, 1.0, 0.2367], ["N", 0.1667, 0.1667, 0.2367], ["N", 0.3333, 0.5, 0.2367], ["N", 0.5, 0.8333, 0.2367], ["N", 0.5, 0.3333, 0.2367], ["N", 0.6667, 0.6667, 0.2367], ["N", 0.8333, 1.0, 0.2367], ["N", 0.6667, 0.1667, 0.2367], ["N", 0.8333, 0.5, 0.2367], ["N", 0.0, 0.8333, 0.2367], ["N", 1.0, 0.3333, 0.2367], ["H", 0.3333, 1.0, 0.2586], ["H", 0.1667, 0.1667, 0.2586], ["H", 0.3333, 0.5, 0.2586], ["H", 0.5, 0.8333, 0.2586], ["H", 0.6667, 0.6667, 0.2586], ["H", 0.6667, 0.1667, 0.2586], ["H", 0.8333, 0.5, 0.2586], ["H", 0.0, 0.8333, 0.2586], ["H", 1.0, 0.3333, 0.2586], ["O", 0.1916, 0.9076, 0.8577], ["Lu", 0.965, 0.5107, 0.82], ["Lu", 0.1752, 0.4857, 0.6719], ["O", 0.3434, 0.1557, 0.9601], ["Lu", 0.8585, 0.3196, 0.7503], ["O", 0.0327, 0.7689, 0.711], ["O", 0.8287, 0.6815, 0.9622], ["O", 0.6962, 0.3371, 0.6404], ["O", 0.8465, 0.8218, 0.8583], ["O", 0.1131, 0.1118, 0.8372], ["O", 0.5276, 0.0241, 0.9603], ["O", 0.2307, 0.6591, 0.699], ["O", 0.5083, 0.8696, 0.6893], ["O", 0.685, 0.3564, 0.9603], ["O", 0.3079, 0.1469, 0.6402], ["O", 0.1463, 0.6808, 0.8021], ["Lu", 0.4833, 0.8539, 0.9327], ["O", 0.9638, 0.4201, 0.7056], ["Lu", 0.1477, 0.4984, 0.941], ["O", 0.1381, 0.2368, 0.7916], ["Lu", 0.9782, 0.2051, 0.8304], ["O", 0.3024, 0.2022, 0.7421], ["O", 0.8012, 0.8133, 0.6935], ["Lu", 0.0463, 0.9828, 0.8728], ["Lu", 0.8597, 0.0103, 0.7206], ["Lu", 0.2689, 0.5646, 0.7975], ["O", 0.1451, 0.321, 0.9577], ["Lu", 0.825, 0.7044, 0.7323], ["Lu", 0.5051, 0.337, 0.9388], ["O", 0.6352, 0.7871, 0.6393], ["O", 0.703, 0.6736, 0.7709], ["Lu", 0.3834, 0.0836, 0.8843], ["O", 0.4607, 0.7648, 0.7879], ["O", 0.4393, 0.2156, 0.8482], ["Lu", 0.6881, 0.7081, 0.9339], ["O", 0.2373, 0.3544, 0.6995], ["Lu", 0.168, 0.1842, 0.6639], ["O", 0.8547, 0.9161, 0.9134], ["Lu", 0.8392, 0.3172, 0.6682], ["O", 0.3568, 0.4951, 0.7631], ["Lu", 0.1671, 0.3206, 0.7476], ["O", 0.0293, 0.7531, 0.9144], ["O", 0.0231, 0.5554, 0.9649], ["Lu", 0.8019, 0.6184, 0.8677], ["Lu", 0.4259, 0.1234, 0.7685], ["O", 0.1947, 0.5421, 0.8958], ["Lu", 0.439, 0.3674, 0.7119], ["O", 0.5087, 0.3152, 0.7926], ["Lu", 0.1609, 0.978, 0.7319], ["O", 0.1559, 0.831, 0.6442], ["O", 0.9693, 0.5698, 0.8659], ["Lu", 0.3753, 0.6095, 0.868], ["O", 0.6598, 0.9109, 0.7431], ["O", 0.9077, 0.3773, 0.92], ["O", 0.5026, 0.0451, 0.8082], ["O", 0.0364, 0.0017, 0.9614], ["Lu", 0.3272, 0.2842, 0.8197], ["O", 0.8037, 0.3601, 0.7927], ["O", 0.3216, 0.6767, 0.9592], ["O", 0.5506, 0.2273, 0.9084], ["Lu", 0.1699, 0.7363, 0.8838], ["Lu", 0.9798, 0.1181, 0.9343], ["O", 0.5528, 0.7334, 0.8968], ["Lu", 0.0246, 0.0132, 0.7932], ["O", 0.2197, 0.9998, 0.7891], ["O", 0.3356, 0.7584, 0.8521], ["O", 0.319, 0.6556, 0.6429], ["O", 0.8177, 0.6675, 0.6442], ["Lu", 0.8755, 0.5562, 0.9351], ["O", 0.0071, 0.4751, 0.6442], ["Lu", 0.5562, 0.0309, 0.7189], ["O", 0.8271, 0.161, 0.6395], ["Lu", 0.5036, 0.2248, 0.6594], ["O", 0.3473, 0.9608, 0.7349], ["O", 0.2081, 0.0863, 0.9051], ["O", 0.517, 0.5181, 0.9581], ["O", 0.4938, 0.4137, 0.6669], ["Lu", 0.076, 0.6096, 0.7294], ["Lu", 0.1793, 0.952, 0.9386], ["Lu", 0.6674, 0.9729, 0.6593], ["O", 0.3205, 0.8953, 0.9132], ["O", 0.8321, 0.0268, 0.8074], ["Lu", 0.9882, 0.8408, 0.6685], ["O", 0.643, 0.0197, 0.9051], ["Lu", 0.32, 0.8142, 0.6677], ["O", 0.7638, 0.1169, 0.6955], ["Lu", 0.6331, 0.2548, 0.8274], ["O", 0.8137, 0.2641, 0.8475], ["O", 0.1676, 0.3408, 0.6396], ["Lu", 0.738, 0.9317, 0.8807], ["Lu", 0.6407, 0.6407, 0.6687], ["O", 0.8485, 0.5327, 0.7472], ["O", 0.9448, 0.1846, 0.7466], ["O", 0.7022, 0.5435, 0.9083], ["Lu", 0.6377, 0.9764, 0.7861], ["O", 0.6325, 0.8269, 0.9604], ["O", 0.9586, 0.9176, 0.7515], ["Lu", 0.2866, 0.8782, 0.8189], ["O", 0.9613, 0.156, 0.8803], ["O", 0.6384, 0.144, 0.7578], ["Lu", 0.6975, 0.1893, 0.9334], ["O", 0.5009, 0.0118, 0.6421], ["Lu", 0.9743, 0.3746, 0.8787], ["Lu", 0.5359, 0.6845, 0.7525], ["O", 0.0013, 0.0064, 0.6414], ["O", 0.3686, 0.4864, 0.8324], ["O", 0.5294, 0.2168, 0.7028], ["O", 0.0916, 0.4693, 0.7619], ["O", 0.7487, 0.5051, 0.8292], ["O", 0.0749, 0.0367, 0.6975], ["Lu", 0.7032, 0.4934, 0.7845], ["O", 0.8423, 0.151, 0.9598], ["O", 0.5954, 0.5805, 0.7166], ["O", 0.0931, 0.4303, 0.8336]]}, "definitions": "The barrier for holes is the channel's valence edge less the insulator's, and that for electrons is the insulator's conduction edge less the channel's. By our own rule, the glass's valence edge passes over one filled level for every 20 anions, which in oxides usually puts it 0.2 to 0.7 eV under the highest, and with nitrogen can put it further. Its conduction edge passes over up to as many empty levels that are spread over fewer than ten atoms.", "run_times": ["r²SCAN and HSE06 on the channel's crystal (4 atoms): 11 s on 16 vCPUs (Intel Xeon).", "melt, quench and vibrations of the glass with PET-MAD, 6 runs (100 atoms): 776 to 1,995 s each on 4 vCPUs (AMD EPYC, Intel Xeon).", "r²SCAN relaxation of the glass in the DFT code, 6 runs (100 atoms): 135 to 831 s each on 16 vCPUs (AMD EPYC).", "levels of the glass in the DFT code, once with HSE06 and twice with dielectric-dependent PBE0, 6 runs (100 atoms): 531 to 915 s each on 16 vCPUs (AMD EPYC, Intel Xeon).", "melt and quench of the insulator on the channel with PET-MAD, 10 runs (282 atoms): 927 to 1,490 s each on 16 vCPUs (AMD EPYC, Intel Xeon).", "r²SCAN relaxation of the stack in the DFT code, 10 runs (372 atoms): 522 to 784 s each on 16 vCPUs (AMD EPYC, Intel Xeon)."]}